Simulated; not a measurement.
{"formula": "VSbO2F6", "space_group": "P-1", "property": "orbital make-up of the electronic states", "method": {"name": "r²SCAN+rVV10, with Löwdin's projections of the states", "program": "our DFT code", "known_error": "In our tests on 61 crystals, our DFT code and VASP agreed within 0.05 eV on a centre and 1 point on a share nine times in ten, but another choice of orbitals often changes a share by 10 to 60% of itself, and typically moves a centre by 0.1 eV, or by 0.3 for an early metal's d and 0.7 for a metal's p."}, "notes": ["Our DFT code projects the states on free atoms' orbitals, made orthogonal by Löwdin's method, and our own script averages over energy, so counts and shares are approximate.", "A shell's centre is the mean energy of the middle 80% of its filled states, over all its element's atoms, and its marks are the means around their 10% and 90% points. Its count includes its share of the bonds, so a formally empty shell has one too.", "What a shell has below the lowest energy that is counted, as in the 2s bands of N, O and F, is left out, so its count can be short.", "Energies are from the valence-band top, and states are counted down to −12 eV, or −17 for Sb 5s. A shell may have gaps between its marks, so its centre is a mean and needn't be a level. Weight in a distant band can pull a mark far out, and the centre too.", "The shares of the highest filled and the lowest empty state are means over any states that are degenerate with them. Those within 0.3 eV can differ, since a flatter band nearby can outweigh that state.", "The rest of the states lies in shells that aren't named, such as most elements' outer s, or in no orbital, as between the atoms. Most metals' empty p shells aren't projected on, so their neighbours' counts and shares take in part of that weight.", "These states are calculated without spin–orbit coupling, which would split Sb 5p.", "The remaining notes are on the crystal's structure and ground state.", "In our tests on thirteen oxides of pentavalent V, the gap in r²SCAN was from 13% narrower than the measured one to 30% wider, and more often wider."], "caution": "The crystal's structure or ground state is in some doubt; see the notes after the results.", "values": {"filled_shells": {"V 3d": {"electrons_per_atom": 2.8, "centre_eV": -3.16, "lower_mark_eV": -4.6, "upper_mark_eV": -1.4}, "Sb 5s": {"electrons_per_atom": 0.6, "centre_eV": -7.38, "lower_mark_eV": -7.5, "upper_mark_eV": -6.8}, "Sb 5p": {"electrons_per_atom": 0.8, "centre_eV": -4.2, "lower_mark_eV": -4.9, "upper_mark_eV": -2.4}, "O 2p": {"electrons_per_atom": 4.7, "centre_eV": -1.84, "lower_mark_eV": -4.7, "upper_mark_eV": -0.2}, "F 2p": {"electrons_per_atom": 5.5, "centre_eV": -2.09, "lower_mark_eV": -4.2, "upper_mark_eV": -0.8}}, "shares_within_0.3_eV_of_the_valence_band_top_percent": {"O 2p": 80, "F 2p": 18, "V 3d": 1, "the rest": 1}, "shares_within_0.3_eV_of_the_conduction_band_bottom_percent": {"V 3d": 68, "O 2p": 16, "F 2p": 8, "Sb 5s": 3, "Sb 5p": 1, "the rest": 3}, "shares_of_the_highest_filled_state_percent": {"O 2p": 84, "F 2p": 14, "V 3d": 1, "the rest": 1}, "shares_of_the_lowest_empty_state_percent": {"V 3d": 69, "O 2p": 15, "F 2p": 8, "Sb 5s": 3, "Sb 5p": 2, "the rest": 3}}, "structure": {"cell": {"a": 5.611, "b": 6.834, "c": 7.135, "alpha": 93.02, "beta": 69.89, "gamma": 90.18}, "sites": [["V", "2i", 0.1715, 0.2067, 0.2226], ["Sb", "2i", 0.3907, 0.7528, 0.2549], ["O", "2i", 0.1451, 0.9641, 0.2601], ["O", "2i", 0.4543, 0.2215, 0.0411], ["F", "2i", 0.0306, 0.7488, 0.9042], ["F", "2i", 0.166, 0.5658, 0.2039], ["F", "2i", 0.2228, 0.7391, 0.5359], ["F", "2i", 0.2333, 0.3024, 0.4296], ["F", "2i", 0.3898, 0.0537, 0.7089], ["F", "2i", 0.3784, 0.4459, 0.7571]], "relaxed_in": "r²SCAN+rVV10", "starting_structure": "a calculated one from the Open Quantum Materials Database"}, "ground_state": {"method": "r²SCAN+rVV10", "program": "our DFT code", "energy_above_hull_meV_per_atom": 0, "magnetic_order": "none"}, "notes_on_the_results": {"notes": ["The remaining notes are on the crystal's structure and ground state.", "The crystal's relaxation moved far from the starting structure."]}, "run_times": {"this_property": ["Our DFT code, r²SCAN+rVV10 single point with density of states (20 atoms, 80 k-points, 792-point k-mesh for the density of states): 66 s on 16 vCPUs (AMD EPYC)."]}}